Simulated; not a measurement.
{"formula": "Fr4PtS", "space_group": "P4/mmm", "property": "spin–orbit splittings at the band edges", "method": {"name": "r²SCAN with spin–orbit coupling", "program": "dft", "known_error": "In our tests on 11 semiconductors with no atom heavier than tellurium, r²SCAN's split-off energies were typically 5% under the measured ones (in Carrier and Wei, arXiv:cond-mat/0403409), while its gaps are usually too narrow, and its spin splittings have had only one test against measurement (Sakano et al., arXiv:1205.3005)."}, "notes": ["The bands, and so the gap, were made self-consistent with spin–orbit coupling, with no atom moved.", "The crystal has an inversion, which with time reversal keeps every level twofold, so no band's spins are split.", "The remaining notes are on the crystal's structure and ground state.", "Nearly all the compounds of Fr from which the hull is built are copies of like elements' compounds, so a missing competing phase is likelier than usual.", "In an intermetallic compound, boride, carbide or silicide of a transition metal, the gap in r²SCAN can be too wide as well as too narrow.", "With spin–orbit coupling a gap in r²SCAN is usually too narrow, so it needn't be nearer the real one than the gap without."], "values": {"r²SCAN_gap_without_the_coupling_eV": 1.17, "r²SCAN_gap_with_the_coupling_eV": 0.83, "valence_top_at": "X", "conduction_bottom_at": "Z", "valence_spin_splitting_meV": 0, "valence_spin_splitting_coefficient_α_eV_Å": 0, "conduction_spin_splitting_meV": 0, "conduction_spin_splitting_coefficient_α_eV_Å": 0}, "structure": {"cell": {"a": 5.878, "c": 8.283}, "sites": [["Fr", "4i", 0, 0.5, 0.2493], ["Pt", "1a", 0, 0, 0], ["S", "1d", 0.5, 0.5, 0.5]], "relaxed_in": "r²SCAN", "starting_structure": "a guess, made by putting other elements into another crystal's structure, with its cell estimated from like compounds, by learned potentials and a fit to DFT's volumes"}, "ground_state": {"method": "r²SCAN", "program": "dft", "energy_above_hull_meV_per_atom": 48, "magnetic_order": "none"}, "notes_on_the_results": {"notes": ["Without the coupling, neither edge is a threefold level that lies clear of the other bands, so no split-off energy is given."]}, "run_times": {"this_property": ["r²SCAN+SOC single point with band energies (6 atoms, 36 k-points, with a search for the band edges over many further k-points): 1.8 min on 16 vCPUs (Intel Xeon)."]}}